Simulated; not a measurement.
{"formula": "RbLiTeO3·2H2O", "space_group": "P1", "property": "Bader charges", "method": {"name": "r²SCAN, with Bader's analysis of the density", "program": "our DFT code", "known_error": "In our tests on over 100 crystals, our DFT code's and VASP's mean charges of an element differed by 0.01 e in the median, and by about 0.3 e at most, in perchlorates, where our DFT code's match a calculation with all the electrons."}, "notes": ["Sites are numbered by element in the order of the structure's list, and are given only where an element's atoms differ by 0.05 e or more.", "A Bader charge is not an oxidation state: in a salt it's usually smaller, and in an alloy it also counts how the atoms share the space.", "Our own script averages the atoms' charges, and gives any maximum of the density on a bond between two like atoms of a non-metal or metalloid to those atoms.", "The values leave out spin–orbit coupling.", "The remaining notes are on the crystal's structure and ground state.", "The gap in r²SCAN is typically 20 to 30% too narrow, by our tests."], "values": {"mean_charges_e": {"Rb": 0.89, "Li": 0.9, "H": 0.63, "Te": 2.23, "O": -1.31}, "charges_of_unlike_sites_e": {"O1": -1.3, "O2": -1.31, "O3": -1.26, "O4": -1.34, "O5": -1.33}, "mean_basin_volumes_Å3": {"Rb": 28.0, "Li": 3.1, "H": 1.7, "Te": 23.4, "O": 19.1}}, "structure": {"cell": {"a": 4.532, "b": 6.042, "c": 6.436, "alpha": 70.32, "beta": 75.23, "gamma": 89.33}, "sites": [["Rb", "1a", 0, 0, 0], ["Li", "1a", 0.312, 0.1959, 0.4127], ["H", "1a", 0.3722, 0.4407, 0.0209], ["H", "1a", 0.7244, 0.4408, 0.0173], ["H", "1a", 0.727, 0.237, 0.5967], ["H", "1a", 0.7519, -0.0027, 0.5705], ["Te", "1a", 0.2676, 0.6337, 0.5818], ["O", "1a", 0.053, 0.4012, 0.5375], ["O", "1a", 0.08, 0.9049, 0.4554], ["O", "1a", 0.0931, 0.5691, 0.8944], ["O", "1a", 0.5242, 0.3474, 0.0928], ["O", "1a", 0.5922, 0.0979, 0.6191]], "relaxed_in": "r²SCAN", "starting_structure": "a calculated one from the Alexandria database"}, "ground_state": {"method": "r²SCAN", "program": "our DFT code", "energy_above_hull_meV_per_atom": 6, "magnetic_order": "none"}, "run_times": {"this_property": ["Our DFT code, r²SCAN single point with Bader charges (12 atoms, 240 k-points): 12 s on 16 vCPUs (Intel Xeon)."]}}